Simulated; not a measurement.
{"film": "amorphous InGaZnO₄ (cooled at 3 K/ps)", "defect": "one added H", "method": "Plane-wave PAW DFT in VASP 6.6.1, with the potentials In_d, Ga_d_GW, Zn, O and H, at 450 eV, in a periodic amorphous cell of about 72 metal atoms, made self-consistent at the one k-point (¼, ¼, ¼). Each run begins with a rough one in PBEsol, which in a charged cell gives a BRMIX warning, as it starts from neutral atoms. Every run is a single point at a structure that r²SCAN relaxed in our DFT code, in a cell that a learned potential had quenched. A defect's structure is a minimum from a search about one site. It needn't be the lowest there, nor its charge the stable one. The cell has one defect for about 100 O, and a uniform background cancels any charge. Its O are matched to the perfect film's by the least movement, which also names any vacant site, and a distance from the defect is from the nearest of that site and its H. r²SCAN and LAK are meta-GGAs, and HSE06 is a screened hybrid. A quadrupole coupling, as NMR sees it, is C_Q = eQV_zz/h, where V_zz is the largest principal value in size of the electric field gradient at the nucleus, with the atoms at rest and no spin. η is that tensor's asymmetry, from 0 to 1, and near 1 the sign of C_Q means little. Q is 2.85783 for ²H, −25.58 for ¹⁷O, 772 for ¹¹⁵In, 107 for ⁷¹Ga and 122 for ⁶⁷Zn, in mb (Pyykkö, Mol. Phys. 116, 1328, 2018), the last good to 8%. The cores are frozen, so their polarisation is left out. The atoms described are any H, any hydroxyl's O, the nearest metal to any H on metal and, where electrons are trapped, the nearby metal or pair of metals whose spheres gain most s electrons in r²SCAN. Beside an H, those must also match the metals that hold the electrons in our DFT code. If that leaves no O or no metal, the most changed one is added, which is that within 4 Å whose 1s level the defect moves most, up or down. In, Ga and Zn count as bonded to O within 2.65, 2.35 and 2.5 Å, and to H within 2.45, 2.2 and 2.25, and H to O within 1.3.", "film's_making": "The film is modelled by 8 cubic, periodic and stoichiometric cells of 168 atoms, with no surface and no hydrogen of their own. A learned potential cooled each from a melt, at 3 K/ps from 1,900 to 700 K, at no pressure. r²SCAN relaxed the cells to zero pressure, though a cube keeps a shear stress of about 1 GPa, and aged them: it put a vacancy (neutral, and +2) or a proton at each O, or a hydride beside each metal atom, relaxed, undid that and relaxed again, and kept any form that was over 0.04 eV lower with no O–O or metal–metal bond. A wider search can still find lower ones. A sputtered or ALD film isn't made so, and its structure may differ.", "known_errors": "Against PySCF's r²SCAN with all electrons in 11 small molecules, the gradients at In, Ga and Zn were on average 10 to 12% too small with the usual potentials, and 2 to 4% with semicore ones, which free the next s and p shells. With either they were about 4% too small at O, and 3% too large at H. In four cells of amorphous InGaZnO₄, semicore potentials raised In's by 10%, Ga's by 9% and Zn's by 4%. No value here is corrected for that. In five defects' cells with the usual potentials, a cutoff of 600 eV or four k-points moved an element's in r²SCAN by under 1% on average. No larger cell was tried, and no second code has repeated a film.", "lab_check": "Against seven measured couplings of Zn, Ga and O in crystalline oxides and hydroxides, r²SCAN's median miss was 20%, which misses our bar of 15%, LAK's 20% and HSE06's 18%. r²SCAN's were 20 to 26% too small at three Ga, 43% at the one Zn, and up to 17% too large at three O. With semicore potentials, which we tried afterwards, its median miss was 18%. We found none at In or H, or in a film.", "series": "Quadrupole couplings: added H atoms in amorphous InGaZnO₄ (cooled at 3 K/ps)", "cell": {"name": "cell 1, site 114, from a later search", "atoms_with_no_defect": "In24 Ga24 Zn24 O96", "side_Å": 12.86, "film's_density_g/cm³": 5.88}, "charge": "+1", "hydrogen_is": "a hydroxyl", "atoms_within_4_Å_of_the_defect_or_described_below,_by_their_numbers_in_this_cell,_xyz_in_Å": "H 168: 0.00 0.00 0.00; O 109: 0.72 0.47 -0.48; O 110: -1.30 -1.26 0.11; Ga 33: 1.35 -0.95 -1.66; O 101: -1.05 0.81 2.19; Ga 44: -2.31 -0.05 1.19; O 158: -0.22 -0.65 -2.67; In 4: 1.94 1.91 0.50; O 114: -2.52 1.17 -0.33; Zn 63: 0.58 -0.25 2.79; O 164: 1.97 -2.06 -0.31; In 15: -1.92 0.69 -2.24; O 97: 1.65 1.24 2.45; Zn 69: -1.88 -2.28 -1.47; O 87: 0.30 -2.17 2.54; Zn 65: -1.72 2.87 0.30; O 128: 0.10 3.37 0.72; In 5: -1.46 -2.92 1.46; Ga 29: 1.62 -2.90 1.36; O 99: 2.48 0.29 -2.61; O 78: 3.77 0.54 0.12; O 83: 1.92 3.02 -1.41; In 8: 1.14 1.81 -3.24; O 123: -2.82 -1.56 2.34; Zn 60: 3.71 -1.40 0.36", "about_this_form": ["The film doesn't go back once this defect is undone, so its changes include a lasting rearrangement."], "nuclei": [{"nucleus": "²H of atom 168", "is": "a hydroxyl's H", "neighbours_(and_how_many_O_each_metal_has)": "nearest O at 0.982 and 1.82 Å; its O has Ga at 1.95 Å (5 O), In at 2.12 Å (6 O)", "C_Q_MHz": {"r²SCAN": 0.242, "LAK": 0.241, "HSE06": 0.243}, "η": {"r²SCAN": 0.04, "LAK": 0.04, "HSE06": 0.04}}, {"nucleus": "¹⁷O of atom 109", "is": "a hydroxyl's O", "neighbours_(and_how_many_O_each_metal_has)": "Ga at 1.95 Å (5 O), In at 2.12 Å (6 O); H at 0.982 Å", "from_the_defect_Å": 0.98, "in_the_perfect_film": "Ga at 1.80 Å (4 O), In at 2.08 Å (6 O), In at 2.31 Å (5 O)", "moved_from_there_Å": 0.58, "in_the_perfect_film_in_r²SCAN": {"C_Q_MHz": 3.61, "η": 0.44}, "C_Q_MHz": {"r²SCAN": 5.59, "LAK": -5.7, "HSE06": 5.75}, "η": {"r²SCAN": 0.97, "LAK": 0.91, "HSE06": 0.93}}, {"nucleus": "¹¹⁵In of atom 8", "is": "the most changed metal within 4 Å", "neighbours": "O at 2.01, 2.02, 2.12, 2.33 and 2.43 Å; nearest metal In at 3.14 Å", "from_the_defect_Å": 3.89, "in_the_perfect_film": "O at 2.05, 2.07, 2.11, 2.29 and 2.31 Å; nearest metal In at 3.21 Å", "moved_from_there_Å": 0.38, "in_the_perfect_film_in_r²SCAN": {"C_Q_MHz": -275, "η": 0.97}, "C_Q_MHz": {"r²SCAN": -310, "LAK": -307, "HSE06": -327}, "η": {"r²SCAN": 0.97, "LAK": 0.97, "HSE06": 0.96}}], "other_atoms_within_4_Å": {"columns": "the atom (and its neighbours), its distance from the defect in Å, C_Q in MHz in the perfect film in r²SCAN, the same here in r²SCAN, LAK and HSE06, and η here in r²SCAN", "rows": ["O 110 (InGaZn, was InGa2Zn) 1.82 -2.49 -3.09 -2.96 -3.14 0.61", "Ga 33 (5 O, was 4 O) 2.34 19.6 -18.5 -18.7 -19.2 0.59", "O 101 (Ga2Zn) 2.56 4.76 4.67 4.37 4.83 0.66", "Ga 44 (5 O) 2.60 -13.1 5.8 5.8 6.0 0.92", "O 158 (InGa2, was InGa2Zn) 2.75 -5.10 4.37 4.19 4.50 0.91", "In 4 (6 O) 2.77 238 -195 -194 -208 0.73", "O 114 (InGaZn2) 2.80 3.67 3.14 3.01 3.24 0.60", "Zn 63 (4 O) 2.86 33.0 34.3 34.9 34.6 0.88", "O 164 (Ga2Zn) 2.87 5.43 5.60 -5.32 -5.78 0.99", "In 15 (5 O) 3.04 -145 143 142 152 0.63", "O 97 (In2Zn) 3.20 5.12 5.19 4.83 5.43 0.22", "Zn 69 (4 O, was 5 O) 3.30 18.6 24.0 24.6 24.7 0.07", "O 87 (InGaZn2) 3.35 -2.29 -2.16 -2.06 -2.23 0.58", "Zn 65 (4 O) 3.36 36.7 35.5 36.2 36.1 0.40", "O 128 (InZn3) 3.44 -2.36 -2.24 -2.16 -2.26 0.56", "In 5 (6 O) 3.58 191 129 128 136 0.60", "Ga 29 (5 O) 3.59 -16.5 -2.3 -2.3 -2.4 0.50", "O 99 (InGaZn2, was InZn2) 3.61 3.48 2.20 2.14 2.30 0.23", "O 78 (In2Zn2) 3.81 2.21 -2.36 -2.26 -2.49 0.72", "O 83 (In3Zn) 3.84 1.62 -1.82 -1.67 -2.02 0.94", "O 123 (In2GaZn) 3.98 3.78 3.58 3.29 3.77 0.37", "Zn 60 (5 O, was 4 O) 3.99 31.1 -16.4 -16.6 -16.8 0.52"]}, "run_times": ["r²SCAN ground state, with core levels and field gradients, in VASP, 2 runs (168 to 169 atoms): 471 to 804 s each on 16 vCPUs (AMD EPYC, Intel Xeon).", "LAK ground state, with core levels and field gradients, in VASP (169 atoms): 822 s on 16 vCPUs (Intel Xeon).", "HSE06 ground state, with core levels and field gradients, in VASP (169 atoms): 2,992 s on 16 vCPUs (Intel Xeon)."]}